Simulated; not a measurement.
{"material": "amorphous Si₆₄N₃₆ at 2.630 g/cm³", "family": "covalent amorphous films", "design": {"base": "Si", "second": "N", "second_percent": 36, "third": null, "third_percent": 0, "fourth": null, "fourth_percent": 0, "packing": 98}, "nominal_atomic_percent": {"N": 36.0, "Si": 64.0}, "method": "One cell of this glass, which learned potentials quenched from the melt and DFT then relaxed. One cell's values scatter about the glass's. Springs hindered gas molecules from forming while it was hot, and where there is Si they also hinder any O from bonding to C or H. The density is an input. So fast a quench leaves far more dangling bonds than a real film has, and the composition may really crystallise or unmix. VASP then calculated the cells in r²SCAN+rVV10 at one k-point, without spin. A cell counts as relaxed if no force is over 0.15 eV/Å. A learned potential proposes how the ions follow a strain or a field, and directions in which it slides are pinned. That can leave one cell's modulus a fifth too high. The moduli are Voigt's averages, an upper bound. Neighbours are counted within 0.4 Å of the sum of their covalent radii but not across four-membered rings, and their means are over the atoms other than hydrogen. The mean bond length averages each kind of bond's median, and leaves out bonds to hydrogen. The formation energy is from the elements' crystals and molecules, whose runs had their own cutoff and k-meshes, with no correction. The electrons' responses are plain r²SCAN's. The spectrum is of independent electrons on a finer mesh, with the empty bands raised by HSE06's shift. The index is at 633 nm, from ε∞ in a finite field, with that spectrum's dispersion. A defect's absorption can pull a cell's index below √ε∞.", "check_against_measurements": {"summary": "Against measurements on deposited films, at their measured densities, this method's mean error, and its root-mean-square error in a change, were: Young's modulus 15% high and 31% (9 cases, and 4 with no value); index 31% high and 76% (10 cases, and 7 with no value); dielectric constant κ 4% low and 23% (13 cases, and 1 with no value). Over amorphous materials of all sorts, they were 1% high and 2% for 50 bond lengths, and 1% high and 13% for 53 coordination numbers. The index did no better than predicting no change. No formation energy or thermal conductivity was compared.", "properties": {"Young's modulus": {"bar": "missed, with an error in a change of 31%, against a bar of 22% and 143% for predicting no change", "least_change_taken_as_resolved": "37%"}, "dielectric constant κ": {"bar": "missed, with an error in a change of 23%, against a bar of 15% and 40% for predicting no change", "least_change_taken_as_resolved": "27%"}, "mean bond length": {"bar": "missed, with an error in a change of 2.7% among films, against a bar of 2% and 22% for predicting no change", "least_change_taken_as_resolved": "4%"}, "mean coordination number": {"bar": "missed, with an error in a change of 13% (15% among films), against a bar of 10% and 69% for predicting no change", "least_change_taken_as_resolved": "17%"}}, "failed": {"refractive index": "an error in a change of 76%, against a bar of 3.5% and 18% for predicting no change"}}, "atoms_in_the_cell": {"N": 36, "Si": 64}, "density_g_per_cm3": 2.63, "youngs_modulus_gpa": 173.268, "mean_coordination": 3.62, "mean_bond_length_angstrom": 2.001, "formation_energy_ev_per_atom": -0.522, "pressure_gpa": -2.362, "static_dielectric_constant": 12.75, "refractive_index": 3.267, "bulk_modulus_gpa": 110.893, "shear_modulus_gpa": 69.889, "electronic_dielectric_constant": 9.242, "hse06_gap_between_levels_at_gamma_ev": 0.811, "failures": [], "structure_from_the_learned_potential": {"cubic_cell_side_angstrom": 11.327, "positions_angstrom": {"N": [[6.716, 5.196, 4.846], [10.258, 0.482, 9.319], [5.856, 9.766, 0.847], [5.139, 7.454, 5.455], [5.451, 3.33, 0.201], [3.468, 8.689, 2.32], [0.775, 9.792, 8.813], [6.886, 8.246, 9.697], [8.723, 8.567, 2.905], [8.306, 10.554, 11.063], [1.925, 7.275, 4.175], [1.601, 0.73, 10.327], [0.48, 8.978, 2.636], [9.542, 9.082, 9.165], [6.753, 5.397, 10.245], [4.122, 5.403, 3.762], [4.118, 0.829, 0.22], [11.176, 10.032, 0.08], [9.084, 6.287, 9.372], [2.823, 3.192, 10.476], [0.687, 2.811, 0.86], [6.08, 7.291, 2.729], [1.233, 1.201, 7.569], [9.453, 1.752, 0.211], [4.82, 7.4, 0.087], [8.862, 0.052, 2.336], [2.757, 9.542, 10.751], [5.938, 3.368, 2.923], [7.583, 7.665, 0.564], [3.335, 3.19, 1.888], [4.719, 11.201, 2.751], [6.742, 1.205, 1.112], [8.714, 5.801, 2.296], [8.675, 3.412, 9.376], [2.06, 10.997, 1.654], [0.05, 2.857, 9.479]], "Si": [[1.055, 9.133, 10.45], [10.896, 8.706, 8.115], [9.226, 2.802, 4.452], [5.387, 0.118, 1.184], [10.389, 5.992, 2.892], [8.204, 10.176, 3.418], [1.031, 5.973, 1.413], [6.24, 10.253, 7.219], [4.928, 0.872, 7.372], [3.932, 2.585, 0.36], [8.47, 4.92, 10.243], [1.334, 3.812, 4.239], [1.527, 8.247, 5.582], [6.406, 6.929, 10.851], [5.599, 4.133, 10.029], [2.615, 6.564, 9.201], [5.513, 8.545, 8.549], [10.396, 2.596, 1.452], [9.831, 2.124, 9.874], [8.31, 7.821, 6.466], [5.82, 2.919, 8.037], [8.428, 7.813, 8.805], [2.122, 6.396, 6.895], [6.242, 1.352, 5.402], [4.272, 3.684, 3.276], [7.787, 7.276, 2.218], [3.189, 10.384, 2.858], [1.287, 2.427, 10.594], [4.149, 4.304, 7.101], [8.013, 3.59, 7.707], [1.696, 3.767, 1.932], [0.667, 0.212, 8.93], [3.211, 2.884, 5.317], [8.084, 0.318, 6.486], [8.308, 0.586, 0.83], [0.203, 4.997, 6.999], [9.836, 10.379, 10.261], [5.539, 6.364, 4.145], [3.44, 4.44, 9.377], [2.624, 5.751, 4.61], [2.681, 0.918, 6.558], [10.738, 6.36, 8.762], [7.46, 5.651, 6.424], [6.928, 3.506, 4.37], [0.775, 6.814, 10.556], [10.299, 0.746, 3.041], [5.378, 6.614, 7.036], [1.894, 7.86, 2.559], [7.231, 9.244, 11.252], [6.641, 2.966, 1.391], [8.718, 4.35, 1.254], [3.84, 8.288, 10.167], [5.949, 10.795, 3.962], [2.808, 10.212, 5.244], [10.384, 8.229, 3.386], [10.59, 4.646, 4.813], [5.023, 9.247, 5.457], [10.501, 8.717, 5.782], [5.002, 8.261, 1.613], [0.242, 2.695, 7.701], [0.396, 10.476, 1.732], [9.723, 10.775, 5.069], [9.453, 2.18, 6.669], [2.686, 11.195, 0.031]]}}, "structure_relaxed_by_dft": {"cubic_cell_side_angstrom": 11.327, "positions_angstrom": {"N": [[6.692, 5.216, 4.881], [10.263, 0.465, 9.299], [5.843, 9.769, 0.853], [5.099, 7.459, 5.454], [5.459, 3.328, 0.196], [3.459, 8.691, 2.324], [0.775, 9.762, 8.801], [6.873, 8.224, 9.703], [8.733, 8.554, 2.937], [8.275, 10.56, 11.03], [1.917, 7.28, 4.19], [1.598, 0.721, 10.319], [0.48, 8.957, 2.626], [9.535, 9.071, 9.17], [6.757, 5.393, 10.299], [4.12, 5.398, 3.771], [4.109, 0.829, 0.226], [11.16, 10.026, 0.072], [9.075, 6.286, 9.394], [2.832, 3.19, 10.449], [0.7, 2.821, 0.837], [6.085, 7.282, 2.727], [1.255, 1.19, 7.561], [9.44, 1.747, 0.171], [4.816, 7.404, 0.1], [8.853, 0.045, 2.29], [2.734, 9.53, 10.763], [5.948, 3.392, 2.937], [7.591, 7.68, 0.581], [3.34, 3.228, 1.864], [4.723, 11.205, 2.754], [6.733, 1.206, 1.113], [8.741, 5.79, 2.295], [8.683, 3.439, 9.372], [2.056, 10.997, 1.66], [0.059, 2.835, 9.45]], "Si": [[1.032, 9.12, 10.452], [10.89, 8.665, 8.132], [9.151, 2.788, 4.415], [5.384, 0.121, 1.186], [10.398, 5.995, 2.939], [8.219, 10.193, 3.39], [1.02, 5.986, 1.424], [6.267, 10.272, 7.237], [4.968, 0.898, 7.376], [3.935, 2.59, 0.35], [8.474, 4.917, 10.286], [1.351, 3.816, 4.239], [1.515, 8.264, 5.595], [6.406, 6.93, 10.882], [5.632, 4.11, 10.013], [2.585, 6.552, 9.232], [5.502, 8.57, 8.562], [10.404, 2.546, 1.434], [9.827, 2.12, 9.835], [8.28, 7.868, 6.462], [5.904, 2.948, 7.992], [8.41, 7.81, 8.815], [2.068, 6.392, 6.924], [6.248, 1.356, 5.396], [4.27, 3.683, 3.272], [7.8, 7.27, 2.229], [3.188, 10.398, 2.862], [1.291, 2.425, 10.574], [4.187, 4.294, 7.094], [8.084, 3.636, 7.672], [1.698, 3.785, 1.912], [0.671, 0.196, 8.918], [3.214, 2.874, 5.311], [8.104, 0.333, 6.471], [8.293, 0.59, 0.799], [0.159, 4.996, 7.001], [9.821, 10.378, 10.255], [5.531, 6.366, 4.15], [3.464, 4.453, 9.376], [2.627, 5.76, 4.642], [2.708, 0.916, 6.555], [10.728, 6.335, 8.777], [7.492, 5.685, 6.434], [6.924, 3.525, 4.408], [0.731, 6.796, 10.576], [10.329, 0.714, 2.961], [5.389, 6.628, 7.042], [1.898, 7.854, 2.575], [7.216, 9.248, 11.257], [6.64, 2.963, 1.399], [8.724, 4.313, 1.285], [3.82, 8.279, 10.19], [5.953, 10.785, 3.968], [2.821, 10.209, 5.252], [10.398, 8.238, 3.425], [10.584, 4.59, 4.821], [5.044, 9.245, 5.466], [10.479, 8.764, 5.808], [5.002, 8.269, 1.627], [0.252, 2.68, 7.672], [0.374, 10.474, 1.734], [9.752, 10.819, 5.035], [9.474, 2.183, 6.645], [2.674, 11.196, 0.039]]}}, "run_times": ["melt and quenches on learned NEPs in LAMMPS, and an anneal on PET-MAD-S 1.6, 6 runs (100 atoms): 5,206 to 5,975 s each on 4 vCPUs (AMD EPYC).", "r²SCAN+rVV10 relaxation in VASP, 6 runs (100 atoms): 214 to 528 s each on 16 vCPUs (AMD EPYC, Intel Xeon).", "r²SCAN response to a field in VASP, 4 runs (100 atoms): 847 to 1,585 s each on 16 vCPUs (AMD EPYC, Intel Xeon).", "r²SCAN+rVV10 force constants in VASP, 4 runs (100 atoms): 647 to 889 s each on 16 vCPUs (AMD EPYC, Intel Xeon).", "r²SCAN+rVV10 elastic constants in VASP, 6 runs (100 atoms): 549 to 862 s each on 16 vCPUs (AMD EPYC, Intel Xeon).", "HSE06 levels in VASP, 4 runs (100 atoms): 98 to 390 s each on 16 vCPUs (AMD EPYC, Intel Xeon).", "r²SCAN optical spectrum in VASP, 4 runs (100 atoms): 233 to 512 s each on 16 vCPUs (AMD EPYC)."]}